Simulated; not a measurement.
{"material": "monolayer WS₂ on Ru(10-10)", "family": "contacts to monolayer semiconductors", "design": {"channel": "WS2", "contact": "Ru", "face": "(10-10)"}, "system": "monolayer WS₂ on Ru(10-10)", "channel": "WS₂", "contact": "Ru", "contact_structure": "hcp", "contact_face": "(10-10)", "method": "One unstrained sheet on a slab of the contact, relaxed in r²SCAN+rVV10 by our DFT code, with 0.1 eV of Gaussian smearing, from a structure that the learned potential PET-MAD had chosen and relaxed. The free sheet's HSE06 band edges, with spin–orbit shifts from r²SCAN in VASP, are placed by the electrostatic potential at the sheet's innermost atoms. The values are the cells' weighted mean.", "check_against_measurements": {"summary": "Against published spectra of 18 monolayers on clean conductors (such as those of Bruix et al.), hole barriers were 0.20 eV off (root mean square, and 0.64 at worst), and the change from one channel to another 0.13 eV off, while three monolayer transistors' electron barriers (Xing et al. and Liu et al.) were 0.16 to 0.63 eV under the calculated ones. The change from one contact to another is much less sure: in those spectra it was 0.23 eV off, no better than predicting no change (0.20), and in devices, mostly of thicker flakes that were calculated as one sheet, it was 0.34 eV off against 0.42, a gain that rests on one laboratory's series, with only 5 of 14 large calculated changes measured at half their size or more. One more measured contact gave no result, as its relaxation didn't settle. A later comparison, with one spectrum each of MoSSe, WSSe, PtTe₂, phosphorene, arsenene and PbI₂ (such as that of Sakano et al.), was worse: their hole barriers were 0.38 eV off (0.73 for phosphorene), and a change of channel 0.41 eV, against 0.73 for predicting none. Beyond those, only the dichalcogenides of Mo and W, PtSe₂, InSe and GaSe were compared. The other properties, the metallic compounds and most of the other contacts weren't.", "properties": {"electron barrier": {"bar": "missed, with an error of 0.23 eV in a change of contact in spectra, against 0.20 for predicting no change, though it met the bar in devices and, over all the spectra, for a change of channel", "least_change_taken_as_resolved": "0.45 eV"}, "hole barrier": {"bar": "missed, with an error of 0.23 eV in a change of contact in spectra, against 0.20 for predicting no change, though it met the bar in devices and, over all the spectra, for a change of channel", "least_change_taken_as_resolved": "0.45 eV"}}, "failed": {"a barrier's change between two contacts, against spectra": "an error in a change of 0.23 eV, against a bar of 0.40 and 0.20 for predicting no change, though it beat that against devices"}}, "limits": "This is an ideal, clean and static contact to an undoped sheet, unlike a metal that is evaporated straight onto one. The free sheet's edges are moved rigidly, which leaves out the contact's screening of the gap and the mixing of their states. Barriers read from transistors can be far lower. Only pure Fe, Co and Ni have spin, and no charge density wave is looked for, though a contact's free top layer can relax into one. The sheet can shift one thin slab's work function by up to about 0.3 eV.", "caution": "Some of these results are doubtful; see the notes after them.", "definitions": "The electron barrier is the sheet's conduction edge less the Fermi level, and the hole barrier the Fermi level less its valence edge. The spacing is between the two facing planes of atoms. The work of separation parts the two without letting either relax.", "free_sheet": {"structure": "2H", "lattice_A": [3.17, 3.17], "ionisation_energy_eV": 5.89, "electron_affinity_eV": 3.823}, "values": {"electron_barrier_eV": 0.901, "hole_barrier_eV": 1.165, "work_function_of_slab_underside_eV": 4.829, "vacuum_level_change_on_adding_sheet_eV": -0.143, "rigid_work_of_separation_J_per_m2": 1.644, "spacing_between_outer_planes_A": 2.231}, "cells": [{"contact_thickness": "8 planes", "contact_strains": [0.018, -0.0062], "area_A2": 69.6, "weight": 0.5, "values": {"electron_barrier_eV": 0.905, "hole_barrier_eV": 1.162, "work_function_of_slab_underside_eV": 4.795, "vacuum_level_change_on_adding_sheet_eV": -0.107, "rigid_work_of_separation_J_per_m2": 1.677, "spacing_between_outer_planes_A": 2.234}, "largest_force_eV_per_A": 0.016, "structure_from_learned_potential": {"cell_A": [[0.0, 5.49, 0.0], [-12.678, 0.0, 0.0], [0.0, 0.0, 27.001]], "symbols": ["W", "S", "S", "W", "S", "S", "W", "S", "S", "W", "S", "S", "W", "S", "S", "W", "S", "S", "W", "S", "S", "W", "S", "S", "Ru", "Ru", "Ru", "Ru", "Ru", "Ru", "Ru", "Ru", "Ru", "Ru", "Ru", "Ru", "Ru", "Ru", "Ru", "Ru", "Ru", "Ru", "Ru", "Ru", "Ru", "Ru", "Ru", "Ru", "Ru", "Ru", "Ru", "Ru", "Ru", "Ru", "Ru", "Ru", "Ru", "Ru", "Ru", "Ru", "Ru", "Ru", "Ru", "Ru", "Ru", "Ru", "Ru", "Ru", "Ru", "Ru", "Ru", "Ru"], "positions_A": [[-12.936, 3.699, 18.436], [-12.921, 5.543, 19.968], [-12.931, 5.524, 16.847], [-14.526, 6.451, 18.412], [-14.513, 8.272, 20.0], [-14.512, 8.28, 16.862], [-9.78, 3.703, 18.396], [-9.769, 5.524, 19.974], [-9.707, 5.524, 16.822], [-11.331, 6.449, 18.395], [-11.341, 8.269, 19.974], [-11.404, 8.269, 16.819], [-6.585, 3.707, 18.412], [-6.596, 5.527, 20.001], [-6.597, 5.536, 16.862], [-8.174, 6.444, 18.436], [-8.189, 8.289, 19.969], [-8.181, 8.27, 16.847], [-3.417, 3.707, 18.444], [-3.419, 5.541, 19.996], [-3.461, 5.524, 16.854], [-5.015, 6.452, 18.445], [-5.012, 8.286, 19.996], [-4.972, 8.269, 16.855], [-8.406, 2.747, 14.55], [-4.31, 2.744, 14.578], [0.06, 2.746, 14.624], [-8.509, 0.001, 14.624], [-4.139, -0.002, 14.578], [-0.04, 0.003, 14.55], [-6.337, 4.166, 13.83], [-2.108, 4.072, 13.834], [-10.56, 4.119, 13.827], [-6.336, 1.326, 13.834], [-2.106, 1.421, 13.83], [-10.562, 1.376, 13.828], [-8.452, 4.117, 12.322], [-4.226, 4.117, 12.322], [0.0, 4.117, 12.322], [-8.452, 1.372, 12.322], [-4.226, 1.372, 12.322], [0.0, 1.372, 12.322], [-6.339, 0.0, 11.567], [-2.113, 0.0, 11.567], [-10.565, 0.0, 11.567], [-6.339, 2.745, 11.567], [-2.113, 2.745, 11.567], [-10.565, 2.745, 11.567], [-8.452, 0.0, 9.956], [-4.226, 0.0, 9.956], [0.0, 0.0, 9.956], [-8.452, 2.745, 9.956], [-4.226, 2.745, 9.956], [0.0, 2.745, 9.956], [-6.339, 1.372, 9.188], [-2.113, 1.372, 9.188], [-10.565, 1.372, 9.188], [-6.339, 4.117, 9.188], [-2.113, 4.117, 9.188], [-10.565, 4.117, 9.188], [-8.452, 1.372, 7.662], [-4.226, 1.372, 7.662], [0.0, 1.372, 7.662], [-8.452, 4.117, 7.662], [-4.226, 4.117, 7.662], [0.0, 4.117, 7.662], [-6.339, 2.745, 7.0], [-2.113, 2.745, 7.0], [-10.565, 2.745, 7.0], [-6.339, 0.0, 7.0], [-2.113, 0.0, 7.0], [-10.565, 0.0, 7.0]]}, "structure_after_dft": {"cell_A": [[0.0, 5.49, 0.0], [-12.678, 0.0, 0.0], [0.0, 0.0, 27.001]], "symbols": ["W", "S", "S", "W", "S", "S", "W", "S", "S", "W", "S", "S", "W", "S", "S", "W", "S", "S", "W", "S", "S", "W", "S", "S", "Ru", "Ru", "Ru", "Ru", "Ru", "Ru", "Ru", "Ru", "Ru", "Ru", "Ru", "Ru", "Ru", "Ru", "Ru", "Ru", "Ru", "Ru", "Ru", "Ru", "Ru", "Ru", "Ru", "Ru", "Ru", "Ru", "Ru", "Ru", "Ru", "Ru", "Ru", "Ru", "Ru", "Ru", "Ru", "Ru", "Ru", "Ru", "Ru", "Ru", "Ru", "Ru", "Ru", "Ru", "Ru", "Ru", "Ru", "Ru"], "positions_A": [[-12.956, 3.714, 18.432], [-12.926, 5.564, 19.955], [-12.937, 5.538, 16.827], [-14.527, 6.476, 18.401], [-14.514, 8.279, 20.003], [-14.513, 8.294, 16.841], [-9.778, 3.713, 18.383], [-9.764, 5.535, 19.953], [-9.688, 5.54, 16.814], [-11.335, 6.458, 18.382], [-11.348, 8.28, 19.953], [-11.424, 8.284, 16.814], [-6.586, 3.731, 18.402], [-6.598, 5.534, 20.004], [-6.598, 5.55, 16.843], [-8.155, 6.459, 18.433], [-8.187, 8.309, 19.955], [-8.177, 8.283, 16.827], [-3.404, 3.716, 18.439], [-3.423, 5.558, 19.98], [-3.481, 5.542, 16.84], [-5.03, 6.461, 18.441], [-5.011, 8.304, 19.98], [-4.955, 8.287, 16.841], [-8.359, 2.745, 14.555], [-4.395, 2.743, 14.582], [0.147, 2.74, 14.656], [-8.605, -0.005, 14.65], [-4.055, -0.002, 14.584], [-0.089, -0.0, 14.555], [-6.351, 4.208, 13.844], [-2.102, 4.038, 13.853], [-10.563, 4.121, 13.817], [-6.349, 1.293, 13.854], [-2.1, 1.462, 13.843], [-10.569, 1.381, 13.817], [-8.452, 4.117, 12.301], [-4.226, 4.117, 12.301], [0.0, 4.117, 12.301], [-8.452, 1.372, 12.301], [-4.226, 1.372, 12.301], [0.0, 1.372, 12.301], [-6.339, 0.0, 11.587], [-2.113, 0.0, 11.587], [-10.565, 0.0, 11.587], [-6.339, 2.745, 11.587], [-2.113, 2.745, 11.587], [-10.565, 2.745, 11.587], [-8.452, 0.0, 9.96], [-4.226, 0.0, 9.96], [0.0, 0.0, 9.96], [-8.452, 2.745, 9.96], [-4.226, 2.745, 9.96], [0.0, 2.745, 9.96], [-6.339, 1.372, 9.197], [-2.113, 1.372, 9.197], [-10.565, 1.372, 9.197], [-6.339, 4.117, 9.197], [-2.113, 4.117, 9.197], [-10.565, 4.117, 9.197], [-8.452, 1.372, 7.655], [-4.226, 1.372, 7.655], [0.0, 1.372, 7.655], [-8.452, 4.117, 7.655], [-4.226, 4.117, 7.655], [0.0, 4.117, 7.655], [-6.339, 2.745, 7.007], [-2.113, 2.745, 7.007], [-10.565, 2.745, 7.007], [-6.339, 0.0, 7.007], [-2.113, 0.0, 7.007], [-10.565, 0.0, 7.007]]}}, {"contact_thickness": "10 planes", "contact_strains": [0.018, -0.0062], "area_A2": 69.6, "weight": 0.5, "values": {"electron_barrier_eV": 0.897, "hole_barrier_eV": 1.169, "work_function_of_slab_underside_eV": 4.863, "vacuum_level_change_on_adding_sheet_eV": -0.179, "rigid_work_of_separation_J_per_m2": 1.612, "spacing_between_outer_planes_A": 2.228}, "largest_force_eV_per_A": 0.008, "structure_from_learned_potential": {"cell_A": [[0.0, 5.49, 0.0], [-12.678, 0.0, 0.0], [0.0, 0.0, 29.336]], "symbols": ["W", "S", "S", "W", "S", "S", "W", "S", "S", "W", "S", "S", "W", "S", "S", "W", "S", "S", "W", "S", "S", "W", "S", "S", "Ru", "Ru", "Ru", "Ru", "Ru", "Ru", "Ru", "Ru", "Ru", "Ru", "Ru", "Ru", "Ru", "Ru", "Ru", "Ru", "Ru", "Ru", "Ru", "Ru", "Ru", "Ru", "Ru", "Ru", "Ru", "Ru", "Ru", "Ru", "Ru", "Ru", "Ru", "Ru", "Ru", "Ru", "Ru", "Ru", "Ru", "Ru", "Ru", "Ru", "Ru", "Ru", "Ru", "Ru", "Ru", "Ru", "Ru", "Ru", "Ru", "Ru", "Ru", "Ru", "Ru", "Ru", "Ru", "Ru", "Ru", "Ru", "Ru", "Ru"], "positions_A": [[-18.763, 3.706, 20.748], [-18.751, 5.527, 22.336], [-18.751, 5.535, 19.199], [-20.334, 6.452, 20.78], [-20.336, 8.285, 22.332], [-20.377, 8.269, 19.19], [-15.569, 3.704, 20.732], [-15.579, 5.524, 22.31], [-15.642, 5.524, 19.156], [-17.175, 6.444, 20.772], [-17.159, 8.288, 22.304], [-17.168, 8.269, 19.183], [-12.412, 3.699, 20.772], [-12.427, 5.543, 22.304], [-12.419, 5.524, 19.183], [-14.018, 6.448, 20.732], [-14.007, 8.269, 22.31], [-13.945, 8.269, 19.158], [-9.254, 3.706, 20.78], [-9.251, 5.54, 22.332], [-9.21, 5.524, 19.191], [-10.823, 6.451, 20.748], [-10.835, 8.272, 22.336], [-10.836, 8.28, 19.198], [-8.366, 2.743, 16.911], [-4.268, 2.748, 16.884], [-0.055, 2.747, 16.959], [-8.535, -0.001, 16.912], [-4.165, 0.002, 16.957], [0.044, 0.002, 16.884], [-6.333, 4.166, 16.163], [-2.11, 4.12, 16.161], [-10.562, 4.072, 16.167], [-6.335, 1.327, 16.167], [-2.108, 1.376, 16.161], [-10.563, 1.421, 16.163], [-8.452, 4.117, 14.658], [-4.226, 4.117, 14.658], [0.0, 4.117, 14.658], [-8.452, 1.372, 14.658], [-4.226, 1.372, 14.658], [0.0, 1.372, 14.658], [-6.339, 0.0, 13.894], [-2.113, 0.0, 13.894], [-10.565, 0.0, 13.894], [-6.339, 2.745, 13.894], [-2.113, 2.745, 13.894], [-10.565, 2.745, 13.894], [-8.452, 0.0, 12.305], [-4.226, 0.0, 12.305], [0.0, 0.0, 12.305], [-8.452, 2.745, 12.305], [-4.226, 2.745, 12.305], [0.0, 2.745, 12.305], [-6.339, 1.372, 11.548], [-2.113, 1.372, 11.548], [-10.565, 1.372, 11.548], [-6.339, 4.117, 11.548], [-2.113, 4.117, 11.548], [-10.565, 4.117, 11.548], [-8.452, 1.372, 9.96], [-4.226, 1.372, 9.96], [0.0, 1.372, 9.96], [-8.452, 4.117, 9.96], [-4.226, 4.117, 9.96], [0.0, 4.117, 9.96], [-6.339, 2.745, 9.189], [-2.113, 2.745, 9.189], [-10.565, 2.745, 9.189], [-6.339, 0.0, 9.189], [-2.113, 0.0, 9.189], [-10.565, 0.0, 9.189], [-8.452, 2.745, 7.66], [-4.226, 2.745, 7.66], [0.0, 2.745, 7.66], [-8.452, 0.0, 7.66], [-4.226, 0.0, 7.66], [0.0, 0.0, 7.66], [-6.339, 4.117, 7.0], [-2.113, 4.117, 7.0], [-10.565, 4.117, 7.0], [-6.339, 1.372, 7.0], [-2.113, 1.372, 7.0], [-10.565, 1.372, 7.0]]}, "structure_after_dft": {"cell_A": [[0.0, 5.49, 0.0], [-12.678, 0.0, 0.0], [0.0, 0.0, 29.336]], "symbols": ["W", "S", "S", "W", "S", "S", "W", "S", "S", "W", "S", "S", "W", "S", "S", "W", "S", "S", "W", "S", "S", "W", "S", "S", "Ru", "Ru", "Ru", "Ru", "Ru", "Ru", "Ru", "Ru", "Ru", "Ru", "Ru", "Ru", "Ru", "Ru", "Ru", "Ru", "Ru", "Ru", "Ru", "Ru", "Ru", "Ru", "Ru", "Ru", "Ru", "Ru", "Ru", "Ru", "Ru", "Ru", "Ru", "Ru", "Ru", "Ru", "Ru", "Ru", "Ru", "Ru", "Ru", "Ru", "Ru", "Ru", "Ru", "Ru", "Ru", "Ru", "Ru", "Ru", "Ru", "Ru", "Ru", "Ru", "Ru", "Ru", "Ru", "Ru", "Ru", "Ru", "Ru", "Ru"], "positions_A": [[-18.761, 3.713, 20.739], [-18.75, 5.518, 22.336], [-18.737, 5.527, 19.172], [-20.314, 6.444, 20.768], [-20.341, 8.284, 22.309], [-20.389, 8.27, 19.173], [-15.569, 3.699, 20.728], [-15.584, 5.52, 22.299], [-15.649, 5.523, 19.152], [-17.186, 6.441, 20.771], [-17.163, 8.291, 22.296], [-17.166, 8.266, 19.169], [-12.399, 3.696, 20.771], [-12.422, 5.546, 22.296], [-12.418, 5.521, 19.169], [-14.015, 6.444, 20.728], [-14.0, 8.265, 22.299], [-13.936, 8.268, 19.152], [-9.27, 3.699, 20.768], [-9.244, 5.539, 22.309], [-9.196, 5.526, 19.173], [-10.824, 6.458, 20.738], [-10.834, 8.263, 22.336], [-10.848, 8.272, 19.172], [-8.316, 2.741, 16.92], [-4.296, 2.744, 16.901], [-0.098, 2.741, 16.994], [-8.589, -0.004, 16.92], [-4.128, -0.004, 16.994], [0.069, -0.001, 16.901], [-6.328, 4.195, 16.164], [-2.117, 4.122, 16.148], [-10.574, 4.048, 16.167], [-6.33, 1.303, 16.167], [-2.109, 1.377, 16.148], [-10.576, 1.45, 16.164], [-8.452, 4.117, 14.642], [-4.226, 4.117, 14.642], [0.0, 4.117, 14.642], [-8.452, 1.372, 14.642], [-4.226, 1.372, 14.642], [0.0, 1.372, 14.642], [-6.339, 0.0, 13.902], [-2.113, 0.0, 13.902], [-10.565, 0.0, 13.902], [-6.339, 2.745, 13.902], [-2.113, 2.745, 13.902], [-10.565, 2.745, 13.902], [-8.452, 0.0, 12.314], [-4.226, 0.0, 12.314], [0.0, 0.0, 12.314], [-8.452, 2.745, 12.314], [-4.226, 2.745, 12.314], [0.0, 2.745, 12.314], [-6.339, 1.372, 11.547], [-2.113, 1.372, 11.547], [-10.565, 1.372, 11.547], [-6.339, 4.117, 11.547], [-2.113, 4.117, 11.547], [-10.565, 4.117, 11.547], [-8.452, 1.372, 9.968], [-4.226, 1.372, 9.968], [0.0, 1.372, 9.968], [-8.452, 4.117, 9.968], [-4.226, 4.117, 9.968], [0.0, 4.117, 9.968], [-6.339, 2.745, 9.21], [-2.113, 2.745, 9.21], [-10.565, 2.745, 9.21], [-6.339, 0.0, 9.21], [-2.113, 0.0, 9.21], [-10.565, 0.0, 9.21], [-8.452, 2.745, 7.672], [-4.226, 2.745, 7.672], [0.0, 2.745, 7.672], [-8.452, 0.0, 7.672], [-4.226, 0.0, 7.672], [0.0, 0.0, 7.672], [-6.339, 4.117, 6.99], [-2.113, 4.117, 6.99], [-10.565, 4.117, 6.99], [-6.339, 1.372, 6.99], [-2.113, 1.372, 6.99], [-10.565, 1.372, 6.99]]}}], "notes_on_the_results": {"notes": ["the sheet is chemically bound, by over 1 J/m², so mixed states may lie in its gap, and the barriers only say where the free sheet's edges would lie"]}, "run_times": ["starting structure from the learned potential PET-MAD, 2 runs (72 to 84 atoms): 50 to 59 s each on 16 vCPUs (AMD EPYC).", "r²SCAN+rVV10 relaxation in our DFT code, 2 runs (72 to 84 atoms): 464 to 664 s each on 16 vCPUs (AMD EPYC).", "r²SCAN+rVV10 single point in our DFT code, 2 runs (72 to 84 atoms): 122 to 182 s each on 60 vCPUs (AMD EPYC).", "r²SCAN+rVV10 single points on the whole and its two parts in our DFT code, 2 runs (72 to 84 atoms): 189 to 282 s each on 16 vCPUs (AMD EPYC)."]}